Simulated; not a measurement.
{"formula": "BiMgS2Br", "space_group": "C2/m", "property": "electric field gradients and quadrupole couplings", "method": {"name": "r²SCAN", "program": "dft", "known_error": "In our tests on 74 crystals, 83 quadrupole couplings of various elements lay typically 10% from the measured ones, and within 25% four times in five, though small ones can be far off."}, "notes": ["The gradients are for atoms at rest. Vzz is the tensor's principal value of largest size. A coupling is the size of eQVzz/h, for the isotope's tabulated quadrupole moment Q (Stone, IAEA, INDC(NDS)-0833, 2021, and for Bi arXiv:2503.19488). A site's number counts its element's sites in the structure's order. The gradients are calculated with harder PAW data than usual, which can change the gradients at elements other than Bi by about a tenth.", "Spin–orbit coupling is left out, which can move the gradients at and beside Bi. In our tests it moved some heavy elements' by next to nothing, and Bi's in Bi₂Se₃ by over half.", "The remaining notes are on the crystal's structure and ground state.", "Without spin–orbit coupling, the gap in r²SCAN of a compound of Pb, Bi or Po can be far wider than the real one, as it is in PbTe and Bi₂Te₃.", "With spin–orbit coupling a gap in r²SCAN is usually too narrow, so it needn't be nearer the real one than the gap without."], "structure": {"cell": {"a": 12.755, "b": 3.929, "c": 9.615, "beta": 91.4}, "sites": [["Bi", "4i", 0.2886, 0, 0.1961], ["Mg", "2a", 0, 0, 0], ["Mg", "2c", 0, 0, 0.5], ["S", "4i", 0.0718, 0, 0.755], ["S", "4i", 0.3625, 0, 0.9475], ["Br", "4i", 0.3666, 0, 0.5636]], "relaxed_in": "r²SCAN", "starting_structure": "a calculated one, made by putting other elements into a structure from the Materials Project or the Crystallography Open Database and relaxing it with the learned potential PET-OMat"}, "values": {"sites": {"Bi": {"Vzz_1e21_V_per_m2": -33.9, "asymmetry": 0.19, "Vzz_axis": "at 22° to its shortest bond (to S)", "isotope": "209Bi", "quadrupole_coupling_size_MHz": 346, "highest_NQR_line_MHz": 57.6}, "Mg1": {"Vzz_1e21_V_per_m2": -1.06, "asymmetry": 0.31, "isotope": "25Mg", "quadrupole_coupling_size_MHz": 5.09, "highest_NQR_line_MHz": 1.5}, "Mg2": {"Vzz_1e21_V_per_m2": -0.44, "asymmetry": 0.74, "isotope": "25Mg", "quadrupole_coupling_size_MHz": 2.14, "highest_NQR_line_MHz": 0.59}, "S1": {"Vzz_1e21_V_per_m2": -7.84, "asymmetry": 0.19, "isotope": "33S", "quadrupole_coupling_size_MHz": 13.2, "highest_NQR_line_MHz": 6.62}, "S2": {"Vzz_1e21_V_per_m2": 8.08, "asymmetry": 0.16, "isotope": "33S", "quadrupole_coupling_size_MHz": 13.6, "highest_NQR_line_MHz": 6.81}, "Br": {"Vzz_1e21_V_per_m2": -10.1, "asymmetry": 0.23, "isotope": "79Br", "quadrupole_coupling_size_MHz": 75.1, "highest_NQR_line_MHz": 37.9}}}, "ground_state": {"method": "r²SCAN", "program": "dft", "energy_above_hull_meV_per_atom": 0, "magnetic_order": "none"}, "notes_on_the_results": {"notes": ["By Löwdin's projections, Bi's p orbital along the axis of Vzz holds 0.79 electrons, and the two across it 0.69 each on average. These counts move charge from anions to cations, so they compare only between sites with like neighbours, and to about 0.03 electron. In our tests an imbalance of under 0.2 electron followed the gradient poorly."]}, "run_times": {"this_property": ["r²SCAN single point with electric field gradients (10 atoms, 160 k-points, 800 eV cutoff): 84 s on 4 vCPUs (Intel Xeon).", "r²SCAN single point (10 atoms, 160 k-points): 43 s on 4 vCPUs (Intel Xeon).", "Together these used 8.5 vCPU-minutes."]}}